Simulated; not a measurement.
{"material": "amorphous SiO₂/largely crystalline HfO₂ with an oxide layer of 75% Nb and 25% Sr", "family": "dipole layers between amorphous silica and largely crystalline hafnia", "design": {"dopant": "Sr", "codopant": "Nb", "share": 75}, "added_cations_1e14_per_cm2": {"Nb": 5.44, "Sr": 1.81}, "method": "Learned potentials made this structure. NEP89 quenched the two films, and PET-MAD relaxed them, and then, with every mass set to 25 u, melted the middle of the stack at 5000 K, held it at 3200 K for 4.5 ps, cooled it to 1400 K in 9 ps and then to 100 K, and relaxed it. r²SCAN at 500 eV (PAW, Γ point, dipole correction) then relaxed it for up to 12 steps, towards 0.12 eV/Å. Atoms tagged 0 stayed where the potentials put them, and those tagged 2 moved as one body. The undoped stacks' and crystalline oxides' values were calculated beforehand in the DFT code, with the same PAW files. A threshold shift is the vacuum step of a blank, which is the same stack with a layer of HfO₂, less this stack's.", "check_against_measurements": "This method missed its check: for six elements, differences between mean shifts were 0.32 V off, where 0.25 was allowed and predicting no change gives 0.44. That supports a large change's direction, and not its size. The other quantities are unchecked. No measured shift was compared for Nb. Measured with Sr alone, in other stacks: the most negative of five caps of unknown dose (Kirsch et al., Applied Physics Letters, 2008), whose shifts were 0.25 to 0.6 V in size (Sivasubramani et al., VLSI Symposium 2007).", "limits": "There is no silicon channel, gate metal or fixed charge, and the layer was put at the interface by hand. The potentials have no explicit long-range electrostatics. PET-MAD's energies favour large dipoles more than r²SCAN's do, so it probably exaggerates differences between layers. The slab's free faces can set its gap. The melt's height is fixed by an assumed volume for each oxide, which the added thickness mostly repeats.", "note": "This is one small glass. Its step scatters from glass to glass by 0.6 to 1.2 V, depending on the layer, so only the mean of many is a prediction. A state's shares are as the DFT code divides it among the atoms, and another division would give other shares.", "zero_of_the_shifts": "The blank only adds HfO₂ to HfO₂, which should shift nothing, yet its vacuum step lies 0.26 ± 0.05 V from that of the stack with no layer, for an unknown cause. So the zero of these shifts is unsure by about that much, and those from the blank were mostly more negative than the measured ones.", "threshold_shift_of_all_cells_V": {"mean": -0.516, "standard_error": 0.071, "cells": 128, "mean_from_the_stack_with_no_layer": -0.252}, "r2SCAN": {"vacuum_step_hafnia_less_silica_eV": -1.1, "slab_gap_eV": 2.96, "highest_filled_state_shares": {"O": 0.93, "Si": 0.05, "Hf": 0.0, "Nb": 0.01, "Sr": 0.01}, "lowest_empty_state_shares": {"O": 0.36, "Si": 0.0, "Hf": 0.02, "Nb": 0.61, "Sr": 0.0}, "threshold_shift_V": -0.485, "largest_force_left_eV_per_angstrom": 0.06, "dopants": {"Nb": {"effective_coordination_number": 4.54, "oxygen_bond_angstrom": 1.915, "share_of_its_oxygens_on_Si": 0.17, "share_of_its_oxygens_on_Hf": 0.48}, "Sr": {"effective_coordination_number": 5.54, "oxygen_bond_angstrom": 2.593, "share_of_its_oxygens_on_Si": 0.5, "share_of_its_oxygens_on_Hf": 0.1}}, "Si_O_Si_bridges": 45, "oxygens_on_one_Si": 6, "O_O_bonds": 0}, "structure_from_the_learned_potentials": {"cell_angstrom": [10.5, 10.5, 30.0], "elements": "O O Si O O O O Si O O O Si O O O Si O Si Si O O O O O O O Si O Si Si O O O Si O O Si O Si O Si O O O O Si O O Si O Si O O O O Si O O Si O O Si Si O O Si Si O Si Si O O O Hf O Hf O Hf Hf Hf Hf Hf O O O O O Hf O O O O O O O Hf O Hf O Hf O Hf O O Hf O Hf O Hf O O O Hf O O O O Hf O O O O O Hf O Hf Hf O O O Hf O Hf O O O O Hf O Hf O O O O O O O O Nb O O O Nb O Sr Nb O O O O O Nb Sr O O O Nb Nb O", "tags": "0111011001111001111101001101100101010000011001100000110001111011000011011112221212222212111212112221222111221211112221221212112112111111222221211111111111111111111111111", "positions_angstrom": [[8.967, 6.445, 8.478], [10.144, 0.215, 13.132], [1.944, 3.516, 12.249], [5.142, 6.601, 10.102], [9.405, 0.626, 8.364], [8.745, 5.091, 13.1], [9.277, 4.868, 10.607], [9.169, 3.607, 6.609], [5.308, 5.463, 5.65], [5.354, 2.779, 14.401], [7.754, 9.713, 13.016], [9.303, 9.357, 13.521], [5.0, 8.561, 11.61], [7.286, 8.563, 8.241], [1.901, 3.538, 7.891], [0.146, 1.328, 12.084], [8.54, 0.497, 10.854], [2.073, 4.356, 9.269], [9.664, 10.473, 9.816], [2.928, 9.311, 9.968], [4.008, 9.13, 7.73], [3.646, 4.718, 9.402], [6.119, 5.39, 8.082], [0.86, 5.498, 9.151], [3.692, 0.29, 11.811], [6.962, 2.942, 16.851], [3.455, 10.267, 8.726], [9.621, 2.646, 11.998], [3.431, 9.181, 11.536], [6.698, 5.622, 6.531], [3.082, 10.198, 5.568], [0.445, 0.606, 10.617], [2.336, 0.606, 7.902], [7.427, 0.424, 12.004], [7.866, 4.524, 6.184], [1.493, 2.013, 12.662], [9.377, 0.523, 6.737], [7.292, 7.122, 6.175], [1.704, 3.716, 6.288], [3.676, 7.601, 5.435], [1.979, 0.696, 6.307], [2.719, 8.405, 12.716], [6.454, 6.826, 12.594], [3.804, 6.419, 7.615], [4.608, 0.813, 9.248], [5.816, 2.874, 12.838], [6.16, 0.2, 11.085], [8.884, 2.026, 6.284], [8.414, 7.812, 9.152], [9.402, 3.874, 8.194], [4.685, 5.792, 8.806], [0.396, 0.261, 6.159], [1.897, 3.473, 10.61], [9.146, 2.143, 18.845], [2.661, 4.949, 5.725], [9.754, 5.168, 9.099], [0.123, 4.007, 5.926], [0.715, 4.627, 12.529], [7.206, 5.576, 13.323], [3.226, 3.936, 13.099], [7.532, 7.613, 10.504], [7.172, 8.71, 6.607], [9.684, 4.269, 12.052], [4.986, 2.501, 11.487], [8.358, 9.813, 6.238], [4.127, 9.036, 6.114], [3.829, 6.07, 6.032], [2.122, 2.226, 5.731], [6.054, 7.432, 11.13], [4.801, 1.007, 10.875], [5.762, 9.239, 5.941], [9.613, 8.854, 9.554], [4.203, 8.711, 17.106], [7.57, 3.546, 18.777], [2.052, 4.373, 18.964], [3.852, 9.424, 23.03], [0.35, 5.542, 24.51], [2.099, 1.587, 24.134], [3.9, 8.28, 19.257], [7.347, 4.18, 23.04], [5.617, 5.689, 20.433], [2.1, 6.839, 24.138], [9.09, 5.59, 22.559], [7.352, 7.988, 24.565], [9.088, 0.339, 22.547], [0.35, 7.985, 24.561], [3.821, 9.68, 20.867], [0.349, 4.176, 23.036], [7.351, 9.762, 20.862], [0.413, 6.929, 20.731], [3.742, 1.792, 20.525], [5.602, 8.309, 22.75], [5.556, 4.128, 19.055], [2.098, 5.589, 22.555], [0.388, 4.423, 20.971], [0.412, 8.375, 19.24], [7.347, 2.735, 24.563], [7.349, 9.426, 23.031], [9.096, 3.063, 22.747], [9.133, 5.9, 20.482], [9.099, 8.309, 22.747], [0.348, 9.425, 23.032], [7.344, 0.293, 24.505], [9.393, 4.591, 18.946], [7.331, 8.365, 19.253], [10.421, 1.108, 16.665], [9.095, 1.589, 24.133], [5.598, 3.063, 22.749], [2.067, 0.631, 20.515], [5.601, 5.592, 22.557], [5.459, 0.172, 15.275], [5.604, 7.16, 18.966], [0.342, 3.238, 19.342], [2.198, 9.83, 18.918], [3.851, 0.29, 24.504], [2.101, 3.06, 22.744], [0.35, 2.733, 24.556], [8.913, 0.736, 20.364], [5.597, 0.34, 22.545], [3.85, 7.984, 24.561], [0.352, 9.674, 20.811], [2.1, 8.31, 22.746], [7.086, 1.785, 20.147], [5.601, 6.839, 24.143], [7.638, 8.343, 17.11], [3.784, 3.224, 18.82], [5.597, 1.586, 24.134], [3.652, 6.092, 14.984], [3.829, 4.448, 20.863], [0.341, 0.292, 24.503], [5.46, 0.644, 20.383], [7.364, 6.969, 20.726], [2.159, 5.793, 20.461], [8.956, 9.954, 18.792], [0.315, 1.718, 20.72], [0.374, 9.238, 17.249], [7.346, 5.543, 24.521], [9.098, 6.84, 24.143], [3.846, 2.732, 24.563], [3.85, 4.176, 23.038], [2.096, 0.337, 22.551], [9.168, 7.372, 18.983], [3.849, 5.542, 24.512], [5.621, 9.678, 18.952], [9.888, 7.991, 13.064], [3.019, 0.426, 16.31], [6.353, 4.366, 12.674], [7.044, 6.041, 14.868], [8.932, 10.322, 16.705], [1.564, 4.365, 15.287], [4.734, 1.377, 18.298], [3.795, 3.577, 16.839], [1.509, 0.341, 17.312], [9.759, 6.362, 16.063], [0.958, 6.642, 14.168], [3.304, 4.301, 15.132], [2.133, 7.271, 18.92], [8.461, 1.244, 15.209], [7.45, 4.46, 20.778], [7.059, 0.369, 17.067], [9.15, 9.297, 15.178], [6.76, 1.739, 15.51], [4.706, 8.092, 14.254], [7.447, 5.393, 17.717], [7.069, 1.767, 12.909], [3.881, 6.922, 20.746], [8.062, 6.567, 16.472], [4.939, 10.395, 17.075], [1.809, 1.813, 18.606]]}, "structure_after_r2SCAN": {"cell_angstrom": [10.5, 10.5, 30.0], "elements": "O O Si O O O O Si O O O Si O O O Si O Si Si O O O O O O O Si O Si Si O O O Si O O Si O Si O Si O O O O Si O O Si O Si O O O O Si O O Si O O Si Si O O Si Si O Si Si O O O Hf O Hf O Hf Hf Hf Hf Hf O O O O O Hf O O O O O O O Hf O Hf O Hf O Hf O O Hf O Hf O Hf O O O Hf O O O O Hf O O O O O Hf O Hf Hf O O O Hf O Hf O O O O Hf O Hf O O O O O O O O Nb O O O Nb O Sr Nb O O O O O Nb Sr O O O Nb Nb O", "tags": "0111011001111001111101001101100101010000011001100000110001111011000011011112221212222212111212112221222111221211112221221212112112111111222221211111111111111111111111111", "positions_angstrom": [[8.967, 6.445, 8.478], [10.2, 0.145, 13.072], [1.96, 3.491, 12.178], [5.139, 6.621, 10.087], [9.405, 0.626, 8.364], [8.777, 5.052, 13.084], [9.262, 4.832, 10.592], [9.169, 3.607, 6.609], [5.308, 5.463, 5.65], [5.267, 2.746, 14.302], [7.797, 9.651, 12.908], [9.354, 9.263, 13.362], [5.012, 8.547, 11.626], [7.286, 8.563, 8.241], [1.901, 3.538, 7.891], [0.173, 1.307, 12.064], [8.553, 0.531, 10.824], [2.068, 4.354, 9.261], [9.678, 10.473, 9.804], [2.943, 9.321, 9.981], [4.008, 9.13, 7.73], [3.633, 4.738, 9.417], [6.119, 5.39, 8.082], [0.86, 5.498, 9.151], [3.73, 0.288, 11.822], [7.006, 2.869, 16.59], [3.455, 10.267, 8.726], [9.628, 2.612, 12.016], [3.444, 9.182, 11.551], [6.698, 5.622, 6.531], [3.082, 10.198, 5.568], [0.465, 0.603, 10.589], [2.336, 0.606, 7.902], [7.438, 0.395, 11.96], [7.866, 4.524, 6.184], [1.514, 2.001, 12.645], [9.377, 0.523, 6.737], [7.292, 7.122, 6.175], [1.704, 3.716, 6.288], [3.676, 7.601, 5.435], [1.979, 0.696, 6.307], [2.727, 8.404, 12.725], [6.469, 6.776, 12.558], [3.804, 6.419, 7.615], [4.608, 0.813, 9.248], [5.78, 2.866, 12.769], [6.176, 0.165, 11.044], [8.884, 2.026, 6.284], [8.414, 7.812, 9.152], [9.402, 3.874, 8.194], [4.685, 5.792, 8.806], [0.396, 0.261, 6.159], [1.88, 3.403, 10.546], [9.115, 2.005, 18.598], [2.661, 4.949, 5.725], [9.754, 5.168, 9.099], [0.123, 4.007, 5.926], [0.74, 4.608, 12.447], [7.238, 5.533, 13.277], [3.29, 3.941, 12.922], [7.537, 7.61, 10.499], [7.172, 8.71, 6.607], [9.702, 4.235, 12.028], [5.028, 2.495, 11.388], [8.358, 9.813, 6.238], [4.127, 9.036, 6.114], [3.829, 6.07, 6.032], [2.122, 2.226, 5.731], [6.061, 7.428, 11.118], [4.82, 0.984, 10.853], [5.762, 9.239, 5.941], [9.613, 8.855, 9.549], [4.236, 8.616, 16.838], [7.55, 3.42, 18.534], [2.013, 4.257, 18.716], [3.833, 9.309, 22.762], [0.332, 5.428, 24.242], [2.08, 1.472, 23.865], [3.871, 8.166, 18.993], [7.329, 4.065, 22.772], [5.607, 5.588, 20.162], [2.082, 6.725, 23.87], [9.071, 5.475, 22.29], [7.333, 7.873, 24.296], [9.069, 0.224, 22.278], [0.331, 7.871, 24.292], [3.806, 9.556, 20.601], [0.331, 4.062, 22.767], [7.337, 9.652, 20.608], [0.372, 6.819, 20.451], [3.718, 1.67, 20.317], [5.584, 8.195, 22.481], [5.549, 3.992, 18.846], [2.08, 5.474, 22.286], [0.357, 4.306, 20.702], [0.376, 8.26, 18.966], [7.328, 2.62, 24.294], [7.33, 9.311, 22.762], [9.078, 2.949, 22.478], [9.105, 5.768, 20.203], [9.08, 8.195, 22.478], [0.33, 9.31, 22.763], [7.325, 0.178, 24.236], [9.388, 4.453, 18.675], [7.302, 8.271, 19.017], [10.433, 1.011, 16.46], [9.077, 1.474, 23.864], [5.579, 2.948, 22.48], [2.049, 0.509, 20.255], [5.582, 5.477, 22.288], [5.479, 0.1, 15.049], [5.583, 7.071, 18.715], [0.322, 3.107, 19.076], [2.2, 9.715, 18.649], [3.832, 0.175, 24.235], [2.082, 2.945, 22.475], [0.331, 2.618, 24.287], [8.896, 0.628, 20.118], [5.578, 0.225, 22.276], [3.831, 7.87, 24.292], [0.353, 9.554, 20.542], [2.081, 8.195, 22.478], [7.068, 1.67, 19.925], [5.582, 6.724, 23.874], [7.608, 8.286, 16.884], [3.762, 3.122, 18.638], [5.579, 1.471, 23.865], [3.634, 6.03, 14.889], [3.794, 4.335, 20.594], [0.323, 0.177, 24.234], [5.438, 0.539, 20.143], [7.35, 6.861, 20.469], [2.119, 5.684, 20.188], [8.968, 9.823, 18.566], [0.3, 1.602, 20.465], [0.382, 9.133, 16.997], [7.328, 5.428, 24.252], [9.08, 6.725, 23.874], [3.828, 2.617, 24.294], [3.831, 4.061, 22.769], [2.078, 0.222, 22.282], [9.132, 7.232, 18.675], [3.831, 5.427, 24.244], [5.605, 9.58, 18.705], [9.95, 7.926, 12.841], [3.046, 0.338, 16.06], [6.41, 4.317, 12.614], [7.062, 5.976, 14.82], [8.939, 10.215, 16.484], [1.617, 4.217, 15.09], [4.719, 1.278, 18.086], [3.817, 3.508, 16.689], [1.53, 0.232, 17.05], [9.802, 6.25, 15.925], [1.014, 6.612, 14.08], [3.363, 4.226, 14.984], [2.102, 7.161, 18.648], [8.493, 1.082, 15.022], [7.446, 4.348, 20.528], [7.055, 0.306, 16.865], [9.184, 9.117, 15.007], [6.781, 1.633, 15.281], [4.75, 8.005, 14.227], [7.406, 5.319, 17.604], [7.023, 1.712, 12.91], [3.851, 6.8, 20.466], [8.124, 6.487, 16.393], [4.94, 10.32, 16.853], [1.816, 1.685, 18.366]]}, "run_times": ["melt and quench of 2 cells with the learned potential PET-MAD, 64 runs (169 atoms): 2,205 to 4,944 s each on 4 vCPUs (AMD EPYC, Intel Xeon).", "r²SCAN relaxation, 128 runs (169 atoms): 111 to 1,099 s each on 16 vCPUs (AMD EPYC, Intel Xeon).", "HSE06 single point, 4 runs (169 atoms): 455 to 618 s each on 16 vCPUs (AMD EPYC)."]}